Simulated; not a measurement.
{"formula": "GdOs2Al2B", "space_group": "P4/mmm", "property": "orbital make-up of the electronic states", "method": {"name": "r²SCAN, with Löwdin's projections of the states", "program": "our DFT code", "known_error": "In our tests on 61 crystals, our DFT code and VASP agreed within 0.05 eV on a centre and 1 point on a share nine times in ten, but another choice of orbitals often changes a share by 10 to 60% of itself, and typically moves a centre by 0.1 eV, or by 0.3 for an early metal's d and 0.7 for a metal's p."}, "notes": ["Our DFT code projects the states on free atoms' orbitals, made orthogonal by Löwdin's method, and our own script averages over energy, so counts and shares are approximate.", "A shell's centre is the mean energy of the middle 80% of its filled states, over all its element's atoms, and its marks are the means around their 10% and 90% points. Its count includes its share of the bonds, so a formally empty shell has one too.", "r²SCAN puts Gd's filled 4f states about 3 eV too high, and its empty ones too low.", "Energies are from the Fermi level, and states are counted down to −12 eV, or −17 for Gd 5d, Al 3p and B 2p. A shell may have gaps between its marks, so its centre is a mean and needn't be a level. Weight in a distant band can pull a mark far out, and the centre too.", "Densities of states are of both spins, and are converged to about 5%, except beside narrow peaks and in dips. Those at the Fermi level are averaged over about 0.1 eV, so beside a steep edge they take in its tail.", "The rest of the states lies in shells that aren't named, such as most elements' outer s, or in no orbital, as between the atoms. Most metals' empty p shells aren't projected on, so their neighbours' counts and shares take in part of that weight.", "The d shell of Gd is wide enough to take in part of the neighbours' states, so its weight in the filled states and at the Fermi level can be too high.", "These states are calculated without spin–orbit coupling, which would split Gd 4f and Os 5d.", "The remaining notes are on the crystal's structure and ground state.", "r²SCAN can choose the wrong magnetic order in a metal."], "values": {"filled_shells": {"Gd 5d": {"electrons_per_atom": 2.1, "centre_eV": -2.76, "lower_mark_eV": -6.8, "upper_mark_eV": -0.5}, "Gd 4f": {"electrons_per_atom": 7.1, "centre_eV": -5.36, "lower_mark_eV": -5.4, "upper_mark_eV": -5.2}, "Os 5d": {"electrons_per_atom": 7.1, "centre_eV": -3.1, "lower_mark_eV": -6.1, "upper_mark_eV": -0.8}, "Al 3p": {"electrons_per_atom": 2.1, "centre_eV": -3.34, "lower_mark_eV": -7.2, "upper_mark_eV": -1.0}, "B 2p": {"electrons_per_atom": 2.4, "centre_eV": -4.36, "lower_mark_eV": -7.1, "upper_mark_eV": -2.0}}, "states_at_the_fermi_level_per_eV_per_atom": 0.35, "mean_states_per_eV_per_atom_in_ranges_from_the_fermi_level": {"−1.5 to 0 eV": 0.52, "−0.3 to 0 eV": 0.42, "0 to 0.3 eV": 0.29, "0 to 1.5 eV": 0.36}, "shares_at_the_fermi_level_percent": {"Os 5d": 48, "Gd 5d": 21, "Al 3p": 18, "B 2p": 2, "Gd 4f": 2, "the rest": 8}, "states_at_the_fermi_level_per_eV_per_atom_of_its_element": {"Gd 5d": 0.44, "Gd 4f": 0.039, "Os 5d": 0.5, "Al 3p": 0.19, "B 2p": 0.05}}, "structure": {"cell": {"a": 4.2, "c": 5.475}, "sites": [["Gd", "1a", 0, 0, 0], ["Os", "2e", 0, 0.5, 0.5], ["Al", "2h", 0.5, 0.5, 0.2379], ["B", "1b", 0, 0, 0.5]], "relaxed_in": "r²SCAN", "starting_structure": "a calculated one, made by putting other elements into a structure from the Materials Project or the Crystallography Open Database and relaxing it with the learned potential PET-OMat"}, "ground_state": {"method": "r²SCAN", "program": "our DFT code", "energy_above_hull_meV_per_atom": 15, "magnetic_order": "ferromagnetic"}, "notes_on_the_results": {"notes": ["Within 1.5 eV of the Fermi level the density of states, per eV and atom and averaged over about 0.1 eV, is highest (0.83) at the upper end of that range. Within 1.5 eV of the Fermi level it is lowest (0.27) at +0.25 eV."]}, "run_times": {"this_property": ["Our DFT code, r²SCAN single point with density of states (6 atoms, 567 k-points, 3,072-point k-mesh for the density of states, spin-polarised): 13 s on 16 vCPUs (AMD EPYC)."]}}